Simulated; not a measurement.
{"formula": "Y9Mg4Co", "space_group": "P6_3/mmc", "property": "relaxed structure and formation energy", "method": {"name": "r²SCAN", "program": "dft", "known_error": "On magnetic metals in our tests, it missed measured formation enthalpies by 0.08 eV per atom and volumes by 2% on average. Its competing phases and elements may have used any of our builds. Put on one zero, their energies agreed within 0.13 meV per atom in nine of ten, but about one magnetic run in fifty ended in another state."}, "notes": ["A learned potential took the relaxation's first steps, and DFT finished it. No distortion of lower symmetry was looked for, except any that an order of spins or orbitals brings, so the crystal may be unstable against one.", "The hull is built from a list of measured and predicted phases of these elements, in the same method. Most of those were relaxed by a learned potential and then loosely by DFT, which in a few left the potential's cell as it was.", "In our tests the cohesive energies of 22 transition metals missed by 0.4 eV per atom on average, and a compound carries its elements' errors in proportion.", "The states at the Fermi level are averaged over about 0.1 eV.", "A label such as Y1 counts that element's sites, in the structure's order.", "The formation energy is relative to hcp Y (ferromagnetic in r²SCAN, unlike the real metal; the moments lower that metal by about 40 meV per Y atom), hcp Mg and ferromagnetic fcc Co (lower in r²SCAN than its usual form).", "Our list of phases has no other structure of this formula, so none was compared.", "r²SCAN puts the magnetic metals Cr, Fe and Co too low in energy beside many of their compounds, so one that has been made can seem unstable, most of all where that element is among its competing phases. In our tests, the formation energies of CoSb, Co₂P, Zr₂Co, HfCo₂, FeGe, FeSi and Cr₃Si lay about 0.1 to 0.2 eV per atom above measured ones, but those of Pt's alloys with Cr or Fe (CrPt₃, FePt, FePt₃ and Fe₃Pt) lay about as far below.", "r²SCAN can give a metal moments that are too large, or that the real one lacks, and can choose the wrong order."], "values": {"formation_energy_eV_per_atom": -0.093, "energy_above_hull_meV_per_atom": 0, "cohesive_energy_eV_per_atom": 3.57, "band_gap_eV": 0.0, "states_at_fermi_level_per_eV_per_atom": 0.67, "unenhanced_sommerfeld_coefficient_mJ_per_K2_per_mol_of_atoms": 1.59, "density_g_per_cm3": 4.0, "volume_Å3_per_atom": 28.33, "magnetic_order": "ferrimagnetic", "kind_of_order_is_decided_in_this_method": true, "net_moment_μB_per_formula_unit": 1.4, "dimensions_of_bonding": 3, "is_polar": false, "nearest_neighbours_Å": {"Y–Co": 2.73, "Mg–Mg": 3.02, "Y–Mg": 3.3}, "neighbours": {"Y1": "2 Mg at 3.30 Å, 1 Co at 3.53 Å and 10 Y (4 at 3.56, 2 at 3.61 and 4 at 3.68 Å)", "Y2": "1 Co at 2.73 Å, 4 Mg (1 at 3.51, 2 at 3.57 and 1 at 3.61 Å) and 9 Y at 3.56 to 3.77 Å", "Mg1": "6 Mg at 3.02 Å and 6 Y at 3.61 Å [icosahedron]", "Mg2": "4 Mg (2 at 3.02 and 2 at 3.13 Å) and 8 Y (2 at 3.30, 2 at 3.51 and 4 at 3.57 Å) [icosahedron]", "Co": "9 Y (6 at 2.73 and 3 at 3.53 Å)"}, "lowest_mixture_of_other_formulas": [{"formula": "YMg", "space_group": "Pm-3m", "share_of_atoms": 0.571, "formation_energy_eV_per_atom": -0.112, "structure_is_from": "the Materials Project"}, {"formula": "Y", "share_of_atoms": 0.286}, {"formula": "YCo", "space_group": "R-3m", "share_of_atoms": 0.143, "formation_energy_eV_per_atom": -0.116, "structure_is_from": "the Materials Project"}], "energy_above_that_mixture_meV_per_atom": -12}, "structure": {"cell": {"a": 9.723, "c": 9.688}, "sites": [["Y", "6h", 0.5429, 0.0858, 0.25], ["Y", "12k", 0.2113, 0.4226, 0.0641], ["Mg", "2a", 0, 0, 0], ["Mg", "6h", 0.8927, 0.7854, 0.25], ["Co", "2c", "1/3", "2/3", 0.25]], "relaxed_in": "r²SCAN", "before_relaxation": {"source": "a calculated one from the Open Quantum Materials Database", "space_group": "P6_3/mmc", "cell": {"a": 9.675, "c": 9.656}, "sites": [["Y", "6h", 0.543, 0.086, 0.25], ["Y", "12k", 0.2109, 0.4218, 0.0622], ["Mg", "2a", 0, 0, 0], ["Mg", "6h", 0.892, 0.784, 0.25], ["Co", "2c", "1/3", "2/3", 0.25]]}}, "notes_on_the_results": {"notes": ["The relaxed crystal is itself among the listed phases, one from OQMD."]}, "run_times": {"relaxation_and_ground_state": ["The learned potential PET-OMat, first guess at the structure, which DFT may not use (28 atoms): 11 s on 4 vCPUs (Intel Xeon).", "r²SCAN single point, 2 runs (28 atoms): 39 s (4×4×4 k-mesh, light settings) and 2.0 min (3×3×3 k-mesh, spin-polarised) on 4 vCPUs (Intel Xeon).", "r²SCAN single point, 11 runs (spin-polarised): from 29 s (28 atoms, 4×4×4 k-mesh, light settings) to 4.8 min (56 atoms, 108 k-points) on 16 vCPUs, summing to 18 min.", "r²SCAN relaxation (28 atoms, 4×4×4 k-mesh, spin-polarised, 5 steps): 72 s on 16 vCPUs (AMD EPYC).", "r²SCAN single point with band energies, 2 runs (28 atoms, 6×6×6 k-mesh, bands at 56 k-points, spin-polarised): 1.9 to 2.0 min each on 16 vCPUs (AMD EPYC).", "Together these used 6.4 vCPU-hours."]}}